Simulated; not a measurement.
{"formula": "Ag3Zn7Al", "space_group": "P3m1", "property": "Bader charges", "method": {"name": "r²SCAN, with Bader's analysis of the density", "program": "our DFT code", "known_error": "In our tests on over 100 crystals, our DFT code's and VASP's mean charges of an element differed by 0.01 e in the median, and by about 0.3 e at most, in perchlorates, where our DFT code's match a calculation with all the electrons."}, "notes": ["Sites are numbered by element in the order of the structure's list, and are given only where an element's atoms differ by 0.05 e or more.", "A Bader charge is not an oxidation state: in a salt it's usually smaller, and in an alloy it also counts how the atoms share the space.", "Our own script averages the atoms' charges, and gives any maximum of the density on a bond between two like atoms of a non-metal or metalloid to those atoms.", "Electrons between the atoms, as in an electride, count as an atom's unless the density has a maximum there."], "structure": {"cell": {"a": 5.521, "c": 6.668}, "sites": [["Ag", "3d", 0.1666, 0.8334, 0], ["Zn", "1a", 0, 0, 0.3335], ["Zn", "3d", 0.5025, 0.4975, 0.333], ["Zn", "3d", 0.8315, 0.1685, 0.6638], ["Al", "1b", "1/3", "2/3", 0.6697]], "relaxed_in": "r²SCAN", "starting_structure": "a calculated one from the Alexandria database"}, "values": {"mean_charges_e": {"Ag": -0.29, "Zn": 0.0, "Al": 0.89}, "charges_of_unlike_sites_e": {"Zn1": 0.07, "Zn2": 0.02, "Zn3": -0.05}, "mean_basin_volumes_Å3": {"Ag": 19.1, "Zn": 15.3, "Al": 11.7}}, "ground_state": {"method": "r²SCAN", "program": "our DFT code", "energy_above_hull_meV_per_atom": 84, "magnetic_order": "none"}, "run_times": {"this_property": ["Our DFT code, r²SCAN single point with Bader charges (11 atoms, 486 k-points): 41 s on 4 vCPUs (AMD EPYC)."]}}